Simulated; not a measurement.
{"formula": "Li2TlInCl6", "space_group": "R-3", "property": "electric field gradients and quadrupole couplings", "method": {"name": "r²SCAN+rVV10", "program": "dft", "known_error": "In our tests on 74 crystals, 83 quadrupole couplings of various elements lay typically 10% from the measured ones, and within 25% four times in five, though small ones can be far off."}, "notes": ["The gradients are for atoms at rest. Vzz is the tensor's principal value of largest size. A coupling is the size of eQVzz/h, for the isotope's tabulated quadrupole moment Q (Stone, IAEA, INDC(NDS)-0833, 2021).", "Spin–orbit coupling is left out, which can move the gradients at and beside Tl and In. In our tests it moved some heavy elements' by next to nothing, and Bi's in Bi₂Se₃ by over half.", "We haven't compared a gradient at Tl with measurement, so the known error doesn't cover it.", "The remaining notes are on the crystal's structure and ground state.", "Without spin–orbit coupling, the gap in r²SCAN+rVV10 of a halide of Tl or Pb is typically about 10% too narrow."], "structure": {"cell": {"a": 6.372, "c": 22.523}, "sites": [["Li", "6c", 0, 0, 0.1702], ["Tl", "3a", 0, 0, 0], ["In", "3b", 0, 0, 0.5], ["Cl", "18f", -0.0029, 0.327, 0.5626]], "relaxed_in": "r²SCAN+rVV10", "starting_structure": "a calculated one from the Alexandria database"}, "values": {"sites": {"Li": {"Vzz_1e21_V_per_m2": 0.006, "asymmetry": 0.0, "isotope": "7Li", "quadrupole_coupling_size_MHz": 0.0059, "highest_NQR_line_MHz": 0.0029}, "Tl": {"Vzz_1e21_V_per_m2": -9.37, "asymmetry": 0.0}, "In": {"Vzz_1e21_V_per_m2": 1.11, "asymmetry": 0.0, "isotope": "115In", "quadrupole_coupling_size_MHz": 20.7, "highest_NQR_line_MHz": 3.46}, "Cl": {"Vzz_1e21_V_per_m2": 10.0, "asymmetry": 0.15, "Vzz_axis": "towards a neighbouring In", "isotope": "35Cl", "quadrupole_coupling_size_MHz": 19.8, "highest_NQR_line_MHz": 9.91}}}, "ground_state": {"method": "r²SCAN+rVV10", "program": "dft", "energy_above_hull_meV_per_atom": 20, "magnetic_order": "none"}, "notes_on_the_results": {"notes": ["Among the atoms of Cl, Vzz lies along 3 different directions.", "By Löwdin's projections, Cl's p orbital along the axis of Vzz holds 1.71 electrons, and the two across it 1.91 each on average. These counts move charge from anions to cations, so they compare only between sites with like neighbours, and to about 0.03 electron. In our tests such counts followed large changes of a gradient, but not always those of about 10%."]}, "run_times": {"this_property": ["r²SCAN+rVV10 single point with electric field gradients (10 atoms, 196 k-points): 27 s on 4 vCPUs (Intel Xeon).", "r²SCAN+rVV10 single point (10 atoms, 196 k-points): 27 s on 4 vCPUs (Intel Xeon).", "Together these used 3.6 vCPU-minutes."]}}